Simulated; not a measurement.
{"formula": "MgAm2(BO3)2", "space_group": "C2/m", "property": "orbital make-up of the electronic states", "method": {"name": "r²SCAN, with Löwdin's projections of the states", "program": "our DFT code", "known_error": "In our tests on 61 crystals, our DFT code and VASP agreed within 0.05 eV on a centre and 1 point on a share nine times in ten, but another choice of orbitals often changes a share by 10 to 60% of itself, and typically moves a centre by 0.1 eV, or by 0.3 for an early metal's d and 0.7 for a metal's p."}, "notes": ["Our DFT code projects the states on free atoms' orbitals, made orthogonal by Löwdin's method, and our own script averages over energy, so counts and shares are approximate.", "A shell's centre is the mean energy of the middle 80% of its filled states, over all its element's atoms, and its marks are the means around their 10% and 90% points. Its count includes its share of the bonds, so a formally empty shell has one too.", "What a shell has below the lowest energy that is counted, as in the 2s bands of N, O and F, is left out, so its count can be short.", "Energies are from the valence-band top, and states are counted down to −12 eV. A shell may have gaps between its marks, so its centre is a mean and needn't be a level. Weight in a distant band can pull a mark far out, and the centre too.", "In reality the 5f states of Am are much changed by spin–orbit coupling and by correlation, which are left out, so their figures are only a rough guide.", "The shares of the highest filled and the lowest empty state are means over any states that are degenerate with them. Those within 0.3 eV can differ, since a flatter band nearby can outweigh that state.", "The rest of the states lies in shells that aren't named, such as most elements' outer s, or in no orbital, as between the atoms. Most metals' empty p shells aren't projected on, so their neighbours' counts and shares take in part of that weight.", "The d shell of Am is wide enough to take in part of the neighbours' states, so its weight in the filled states can be too high.", "The remaining notes are on the crystal's structure and ground state.", "Nearly all the compounds of Am from which the hull is built are copies of like elements' compounds, so a missing competing phase is likelier than usual.", "A partly filled 5f shell has several states in r²SCAN, and a calculation can end in one that is up to 0.1 eV per atom above the lowest, with another gap and another ranking of the magnetic orders. In our tests against measurement, r²SCAN bound trivalent americium too weakly, by about 0.8 eV for each Am atom, and tetravalent by 0.4. So it can make americium divalent where it really isn't.", "The ground state's moments on americium are the spins alone, without the orbital moments that spin–orbit coupling brings. In trivalent americium, the usual kind, the orbital moment cancels the spin, so americium may really have no moment.", "r²SCAN puts the filled 5f levels of americium too high and the empty ones too low, so the real gap may be much wider than r²SCAN's, as it was by 1.5 to 2 eV in our tests of three dioxides.", "The ground state's two gaps alone don't show whether spin–orbit coupling has inverted the bands.", "With spin–orbit coupling a gap in r²SCAN is usually too narrow, unless the bands are inverted, so it needn't be nearer the real one than the gap without.", "r²SCAN can choose the wrong magnetic order, or give one to a crystal that really has none."], "values": {"filled_shells": {"Am 6d": {"electrons_per_atom": 0.9, "centre_eV": -6.8, "lower_mark_eV": -9.8, "upper_mark_eV": -2.3}, "Am 5f": {"electrons_per_atom": 6.9, "centre_eV": -0.53, "lower_mark_eV": -0.9, "upper_mark_eV": -0.3}, "B 2p": {"electrons_per_atom": 1.0, "centre_eV": -8.63, "lower_mark_eV": -9.6, "upper_mark_eV": -7.2}, "O 2p": {"electrons_per_atom": 4.9, "centre_eV": -6.94, "lower_mark_eV": -9.8, "upper_mark_eV": -5.1}}, "shares_within_0.3_eV_of_the_valence_band_top_percent": {"Am 5f": 94, "O 2p": 4, "Am 6d": 1, "the rest": 1}, "shares_within_0.3_eV_of_the_conduction_band_bottom_percent": {"Am 6d": 59, "Am 5f": 19, "O 2p": 7, "B 2p": 5, "the rest": 11}, "shares_of_the_highest_filled_state_percent": {"Am 5f": 91, "O 2p": 9}, "shares_of_the_lowest_empty_state_percent": {"Am 6d": 48, "Am 5f": 26, "O 2p": 5, "B 2p": 3, "the rest": 19}, "other_spins_edge_below_the_valence_band_top_eV": 4.56, "other_spins_edge_above_the_conduction_band_bottom_eV": 0.43, "top_and_bottom_have_opposite_spins": false}, "structure": {"cell": {"a": 9.114, "b": 5.153, "c": 6.125, "beta": 118.88}, "sites": [["Mg", "2a", 0, 0, 0], ["Am", "4i", 0.208, 0, 0.6738], ["B", "4i", 0.4342, 0, 0.2287], ["O", "4i", 0.267, 0, 0.1612], ["O", "8j", 0.0214, 0.269, 0.2642]], "relaxed_in": "r²SCAN", "starting_structure": "a guess, made by putting other elements into another crystal's structure, with its cell estimated from like compounds, by learned potentials and a fit to DFT's volumes"}, "ground_state": {"method": "r²SCAN", "program": "our DFT code", "energy_above_hull_meV_per_atom": 31, "magnetic_order": "ferromagnetic"}, "run_times": {"this_property": ["Our DFT code, r²SCAN single point with density of states (11 atoms, 384 k-points, 2,156-point k-mesh for the density of states, spin-polarised): 49 s on 16 vCPUs (Intel Xeon)."]}}